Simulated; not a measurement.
{"series": "A free film of a compound in the phase polar orthorhombic (Pca2₁) with (111) faces, 5 layers of cations thick, at its crystal's own lattice, with 4 × (H2O taken up) on each face of the cell", "what_changes": "the compound", "about": "These values are gathered from the members' own records, and the series may have further members that aren't given here. A pair of members is compared in the methods that have both. The methods disagree on it if two put it in opposite orders, each by more than any stated margin, and it's otherwise too close to tell if one is within that margin. Signs are counted likewise. A percentage is null where the mean size is within the margin. Agreement between methods doesn't show that they're right.", "quantities": [{"quantity": "the film's energy over the compound's usual crystal, against free H2O at 0 K, in meV per cation", "methods_and_checks": ["Single points, in VASP unless another code is named, on r²SCAN+rVV10 structures that the learned potential PET-MAD searched, at 0 K with static nuclei. One-shot HSE06 is HSE06's energy and levels on r²SCAN+rVV10's orbitals, without self-consistency. r²SCAN+rVV10's adsorption energies of water, with no vibrations, against 10 heats measured on oxides' powders: 39% off on average (our mark is 25%), and 10 are too large in size; the changes between them are 59% off (mark 50%), and 26 of 33 go the right way. This missed our marks. r²SCAN+rVV10's adsorption energies of water and ammonia, with no vibrations, against 6 from thermal desorption off single faces of TiO2 and MgO: 24% off on average (our mark is 25%), and 5 are too large in size; the changes between them are 40% off (mark 50%), and 6 of 6 go the right way. This met our marks. r²SCAN+rVV10's surface energies with water, against 7 measured on powders: 62% off on average (our mark is 25%), and 0 are too large in size; the changes between them are 92% off (mark 50%), and 13 of 17 go the right way. This missed our marks. A search with twice the effort, from another seed, found a lower form, by over 0.02 J/m², in 3 of 34 films with an ending or moved ions that keep their phase. The largest gain was 0.09 J/m², or 8% of their mean surface energy. The records give the forms so found, but a film with no such start may have missed as much."], "members": [{"member": "HfO2", "note": "Its faces have over 11 μC/cm² of uncancelled charge. Some of its molecules are on no cation, and its levels depend on how those are turned, so they aren't compared.", "r²SCAN+rVV10": 3.9, "r²SCAN": 6.9, "PBEsol": -12.8, "LDA": -114.7, "one-shot HSE06": 47.5}, {"member": "ZrO2", "note": "Its faces have over 11 μC/cm² of uncancelled charge. Some of its molecules are on no cation, and its levels depend on how those are turned, so they aren't compared.", "r²SCAN+rVV10": -18.0, "r²SCAN": -14.5, "PBEsol": -29.2, "LDA": -129.2, "one-shot HSE06": 31.3}, {"member": "Hf0.5Zr0.5O2", "note": "Its faces have over 11 μC/cm² of uncancelled charge. Some of its molecules are on no cation, and its levels depend on how those are turned, so they aren't compared.", "r²SCAN+rVV10": -11.1, "r²SCAN": -7.5, "PBEsol": -23.8, "LDA": -125.4, "one-shot HSE06": 36.8}], "agreement": {"margin": 3.0, "all methods": {"on_each_member's_sign": {"agree": 0, "disagree": 3}, "on_each_pair's_order": {"agree": 3, "disagree": 0}}, "r²SCAN against r²SCAN+rVV10": {"on_each_member's_sign": {"agree": 3, "disagree": 0}, "on_each_pair's_order": {"agree": 3, "disagree": 0}, "mean_difference": 3.37, "mean_absolute_difference_as_percent_of_the_mean_size": 30.6, "mean_absolute_difference_in_changes_between_members_as_percent_of_their_mean_size": 2.7}, "PBEsol against r²SCAN+rVV10": {"on_each_member's_sign": {"agree": 2, "disagree": 1}, "on_each_pair's_order": {"agree": 3, "disagree": 0}, "mean_difference": -13.5, "mean_absolute_difference_as_percent_of_the_mean_size": 123.0, "mean_absolute_difference_in_changes_between_members_as_percent_of_their_mean_size": 25.1}, "LDA against r²SCAN+rVV10": {"on_each_member's_sign": {"agree": 2, "disagree": 1}, "on_each_pair's_order": {"agree": 3, "disagree": 0}, "mean_difference": -115.0, "mean_absolute_difference_as_percent_of_the_mean_size": 1042.7, "mean_absolute_difference_in_changes_between_members_as_percent_of_their_mean_size": 33.8}, "one-shot HSE06 against r²SCAN+rVV10": {"on_each_member's_sign": {"agree": 1, "disagree": 2}, "on_each_pair's_order": {"agree": 3, "disagree": 0}, "mean_difference": 46.9, "mean_absolute_difference_as_percent_of_the_mean_size": 426.7, "mean_absolute_difference_in_changes_between_members_as_percent_of_their_mean_size": 26.0}}}, {"quantity": "the energy of the change from the bare film, against free H2O at 0 K, in eV for each (H2O taken up)", "methods_and_checks": ["Single points, in VASP unless another code is named, on r²SCAN+rVV10 structures that the learned potential PET-MAD searched, at 0 K with static nuclei. One-shot HSE06 is HSE06's energy and levels on r²SCAN+rVV10's orbitals, without self-consistency. r²SCAN+rVV10's adsorption energies of water, with no vibrations, against 10 heats measured on oxides' powders: 39% off on average (our mark is 25%), and 10 are too large in size; the changes between them are 59% off (mark 50%), and 26 of 33 go the right way. This missed our marks. r²SCAN+rVV10's adsorption energies of water and ammonia, with no vibrations, against 6 from thermal desorption off single faces of TiO2 and MgO: 24% off on average (our mark is 25%), and 5 are too large in size; the changes between them are 40% off (mark 50%), and 6 of 6 go the right way. This met our marks. r²SCAN+rVV10's surface energies with water, against 7 measured on powders: 62% off on average (our mark is 25%), and 0 are too large in size; the changes between them are 92% off (mark 50%), and 13 of 17 go the right way. This missed our marks. A search with twice the effort, from another seed, found a lower form, by over 0.02 J/m², in 3 of 34 films with an ending or moved ions that keep their phase. The largest gain was 0.09 J/m², or 8% of their mean surface energy. The records give the forms so found, but a film with no such start may have missed as much."], "members": [{"member": "HfO2", "note": "Its faces have over 11 μC/cm² of uncancelled charge. Some of its molecules are on no cation, and its levels depend on how those are turned, so they aren't compared.", "r²SCAN+rVV10": -1.338, "r²SCAN": -1.189, "PBEsol": -1.179, "LDA": -1.578, "one-shot HSE06": -1.012}, {"member": "ZrO2", "note": "Its faces have over 11 μC/cm² of uncancelled charge. Some of its molecules are on no cation, and its levels depend on how those are turned, so they aren't compared.", "r²SCAN+rVV10": -1.266, "r²SCAN": -1.124, "PBEsol": -1.126, "LDA": -1.519, "one-shot HSE06": -0.967}, {"member": "Hf0.5Zr0.5O2", "note": "Its faces have over 11 μC/cm² of uncancelled charge. Some of its molecules are on no cation, and its levels depend on how those are turned, so they aren't compared.", "r²SCAN+rVV10": -1.302, "r²SCAN": -1.157, "PBEsol": -1.154, "LDA": -1.548, "one-shot HSE06": -0.991}], "agreement": {"margin": 0.03, "all methods": {"on_each_member's_sign": {"agree": 3, "disagree": 0}, "on_each_pair's_order": {"agree": 1, "disagree": 0, "too_close_to_tell": 2}}, "r²SCAN against r²SCAN+rVV10": {"on_each_member's_sign": {"agree": 3, "disagree": 0}, "on_each_pair's_order": {"agree": 3, "disagree": 0}, "mean_difference": 0.145, "mean_absolute_difference_as_percent_of_the_mean_size": 11.2, "mean_absolute_difference_in_changes_between_members_as_percent_of_their_mean_size": 9.7}, "PBEsol against r²SCAN+rVV10": {"on_each_member's_sign": {"agree": 3, "disagree": 0}, "on_each_pair's_order": {"agree": 1, "disagree": 0, "too_close_to_tell": 2}, "mean_difference": 0.149, "mean_absolute_difference_as_percent_of_the_mean_size": 11.4, "mean_absolute_difference_in_changes_between_members_as_percent_of_their_mean_size": 26.4}, "LDA against r²SCAN+rVV10": {"on_each_member's_sign": {"agree": 3, "disagree": 0}, "on_each_pair's_order": {"agree": 1, "disagree": 0, "too_close_to_tell": 2}, "mean_difference": -0.246, "mean_absolute_difference_as_percent_of_the_mean_size": 18.9, "mean_absolute_difference_in_changes_between_members_as_percent_of_their_mean_size": 18.1}, "one-shot HSE06 against r²SCAN+rVV10": {"on_each_member's_sign": {"agree": 3, "disagree": 0}, "on_each_pair's_order": {"agree": 1, "disagree": 0, "too_close_to_tell": 2}, "mean_difference": 0.312, "mean_absolute_difference_as_percent_of_the_mean_size": 24.0, "mean_absolute_difference_in_changes_between_members_as_percent_of_their_mean_size": 37.5}}}, {"quantity": "the polar shift in the film's middle, as a percentage of the crystal's", "methods_and_checks": ["Single points, in VASP unless another code is named, on r²SCAN+rVV10 structures that the learned potential PET-MAD searched, at 0 K with static nuclei. One-shot HSE06 is HSE06's energy and levels on r²SCAN+rVV10's orbitals, without self-consistency. It hasn't been checked against measurements. A search with twice the effort, from another seed, found a lower form, by over 0.02 J/m², in 3 of 34 films with an ending or moved ions that keep their phase. The largest gain was 0.09 J/m², or 8% of their mean surface energy. The records give the forms so found, but a film with no such start may have missed as much. With hydrogen on the faces, the levels depend on which of several nearly tied arrangements is lowest. In 33 of our first 94 watered films with several forms, those within 0.1 eV of each other differed by over 0.5 eV in the vacuum's step, and by up to 1.9 eV, or 30% of an ionisation energy."], "members": [{"member": "HfO2", "note": "Its faces have over 11 μC/cm² of uncancelled charge. Some of its molecules are on no cation, and its levels depend on how those are turned, so they aren't compared.", "r²SCAN+rVV10": 72.0}, {"member": "ZrO2", "note": "Its faces have over 11 μC/cm² of uncancelled charge. Some of its molecules are on no cation, and its levels depend on how those are turned, so they aren't compared.", "r²SCAN+rVV10": 69.0}, {"member": "Hf0.5Zr0.5O2", "note": "Its faces have over 11 μC/cm² of uncancelled charge. Some of its molecules are on no cation, and its levels depend on how those are turned, so they aren't compared.", "r²SCAN+rVV10": 74.0}]}]}